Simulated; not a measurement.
{"formula": "La3FeSi3", "space_group": "C2/m", "property": "relaxed structure and formation energy", "method": {"name": "r²SCAN", "program": "dft", "known_error": "On magnetic metals in our tests, it missed measured formation enthalpies by 0.08 eV per atom and volumes by 2% on average. Its competing phases and elements may have used any of our builds. Put on one zero, their energies agreed within 0.13 meV per atom in nine of ten, but about one magnetic run in fifty ended in another state."}, "notes": ["The hull is built from a list of measured and predicted phases of these elements, in the same method. Most of those were relaxed by a learned potential and then loosely by DFT, which in a few left the potential's cell as it was.", "In our tests the cohesive energies of 22 transition metals missed by 0.4 eV per atom on average, and a compound carries its elements' errors in proportion.", "The states at the Fermi level are averaged over about 0.1 eV.", "A label such as La1 counts that element's sites, in the structure's order.", "The formation energy is relative to double hcp La, ferromagnetic bcc Fe and diamond Si.", "Our list of phases has no other structure of this formula, so none was compared.", "r²SCAN puts the magnetic metals Cr, Fe and Co too low in energy beside many of their compounds, so one that has been made can seem unstable, most of all where that element is among its competing phases. In our tests, the formation energies of CoSb, Co₂P, Zr₂Co, HfCo₂, FeGe, FeSi and Cr₃Si lay about 0.1 to 0.2 eV per atom above measured ones, but those of Pt's alloys with Cr or Fe (CrPt₃, FePt, FePt₃ and Fe₃Pt) lay about as far below.", "r²SCAN can give a metal moments that are too large, or that the real one lacks, and can choose the wrong order."], "caution": "Some of these results are doubtful; see the notes after them.", "values": {"formation_energy_eV_per_atom": -0.639, "energy_above_hull_meV_per_atom": 54, "cohesive_energy_eV_per_atom": 4.99, "band_gap_eV": 0.0, "states_at_fermi_level_per_eV_per_atom": 0.49, "unenhanced_sommerfeld_coefficient_mJ_per_K2_per_mol_of_atoms": 1.14, "density_g_per_cm3": 5.56, "volume_Å3_per_atom": 23.75, "magnetic_order": "antiferromagnetic", "kind_of_order_is_decided_in_this_method": true, "net_moment_μB_per_formula_unit": 0.0, "dimensions_of_bonding": 3, "is_polar": false, "nearest_neighbours_Å": {"Fe–Si": 2.42, "Si–Si": 2.46, "La–Si": 3.0}, "neighbours": {"La1": "7 Si at 3.11 to 3.48 Å, 4 Fe (2 at 3.19, 1 at 3.25 and 1 at 3.46 Å) and 5 La at 3.57 to 4.02 Å", "La2": "7 Si at 3.13 to 3.39 Å and 8 La at 3.79 to 4.05 Å", "La3": "6 Si at 3.00 to 3.49 Å, 2 Fe at 3.40 Å and 7 La at 3.79 to 4.05 Å", "Fe": "4 Si (1 at 2.42, 2 at 2.43 and 1 at 2.54 Å), 6 La at 3.19 to 3.46 Å and 2 Fe at 3.36 Å", "Si1": "3 Fe (1 at 2.42 and 2 at 2.43 Å) and 6 La at 3.00 to 3.48 Å", "Si2": "2 Si at 2.46 and 2.51 Å (113° apart) and 7 La at 3.11 to 3.39 Å", "Si3": "1 Si at 2.51 Å, 1 Fe at 2.54 Å (Si–Si–Fe 121°) and 7 La at 3.11 to 3.49 Å"}, "lowest_mixture_of_other_formulas": [{"formula": "LaSi", "space_group": "Cmcm", "share_of_atoms": 0.857, "formation_energy_eV_per_atom": -0.809, "structure_is_from": "the Materials Project"}, {"formula": "Fe", "share_of_atoms": 0.143}], "energy_above_that_mixture_meV_per_atom": 54}, "structure": {"cell": {"a": 11.515, "b": 4.362, "c": 14.2, "beta": 111.18}, "sites": [["La", "4i", 0.0251, 0, 0.3832], ["La", "4i", 0.1075, 0, 0.9206], ["La", "4i", 0.248, 0, 0.2262], ["Fe", "4i", 0.2637, 0, 0.5935], ["Si", "4i", 0.3342, 0, 0.4521], ["Si", "4i", 0.4036, 0, 0.9247], ["Si", "4i", 0.4437, 0, 0.762]], "relaxed_in": "r²SCAN", "before_relaxation": {"source": "a guess, made by putting other elements into another crystal's structure, and relaxing or resizing it with learned potentials", "space_group": "C2/m", "cell": {"a": 11.558, "b": 4.356, "c": 14.274, "beta": 111.95}, "sites": [["La", "4i", 0.0267, 0, 0.3856], ["La", "4i", 0.1084, 0, 0.9219], ["La", "4i", 0.2464, 0, 0.2288], ["Fe", "4i", 0.2642, 0, 0.6], ["Si", "4i", 0.329, 0, 0.4546], ["Si", "4i", 0.4029, 0, 0.9238], ["Si", "4i", 0.4452, 0, 0.7622]]}}, "notes_on_the_results": {"notes": ["DFT reaches this structure both by itself and after a learned potential has taken the relaxation's first steps. No distortion of lower symmetry was looked for, except any that an order of spins or orbitals brings, so the crystal may be unstable against one.", "The relaxed crystal is itself among the listed phases, one built by analogy with a form of Er₃FeSi₃.", "A non-collinear magnetic order, of which none was calculated, is likely to be lower.", "In its magnetic order, a distortion strains the crystal by up to 0.3% and shifts atoms by up to 0.05 Å, which is averaged out in the structure that is given."]}, "run_times": {"relaxation_and_ground_state": ["The learned potential PET-OMat, first guess at the structure, which DFT may not use (14 atoms): 13 s on 4 vCPUs (Intel Xeon).", "r²SCAN single point, 2 runs (14 atoms, 36 k-points, spin-polarised): 23 to 35 s each on 4 vCPUs (AMD EPYC).", "r²SCAN single point, 21 runs: from 9 s (14 atoms, 144 k-points, light settings) to 3.0 min (28 atoms, 144 k-points, spin-polarised) on 16 vCPUs, summing to 13 min.", "r²SCAN relaxation, 4 runs (spin-polarised): from 29 s (14 atoms, 48 k-points, 4 steps) to 1.7 min (28 atoms, 80 k-points, 6 steps) on 16 vCPUs, summing to 4.2 min.", "r²SCAN single point with band energies (28 atoms, 144 k-points, bands at 208 k-points, spin-polarised): 4.0 min on 16 vCPUs (Intel Xeon).", "Together these used 5.8 vCPU-hours."]}}